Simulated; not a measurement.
{"formula": "CoTi4(PO4)6", "space_group": "R-3", "property": "refractive index and optical absorption", "method": {"name": "r²SCAN+U by independent particles, moved to HSE06's gap, without excitons, local fields, phonons or spin–orbit coupling", "program": "dft", "known_error": "We have no test on magnets, and in our tests on 54 other crystals with direct gaps over 1.2 eV, it missed the refractive index measured below the gap by 3% on average."}, "notes": ["In a magnet one shift for all transitions is crude, and those within an ion's own shell, which colour many such crystals, are missing.", "The onsets share the error of HSE06's gap. In our tests on 44 magnetic insulators of 3d metals, HSE06 missed the measured gap, mostly an edge of absorption, by 0.7 eV on average, and was usually too wide.", "The remaining notes are on the crystal's structure and ground state.", "In our tests on oxides, the gap in r²SCAN with a U missed measured ones by 0.5 eV on average, and was about as often too wide as too narrow.", "r²SCAN+U can choose the wrong magnetic order, or give one to a crystal that really has none."], "caution": "The crystal's structure or ground state is in some doubt; see the notes after the results.", "values": {"refractive_index_at_long_wavelengths": 1.83, "electronic_permittivity": 3.35, "refractive_index_at_589_nm": 1.88, "refractive_index_at_589_nm_by_polarisation": {"across c": 1.88, "along c": 1.87}, "birefringence_at_long_wavelengths": 0.01, "birefringence_at_589_nm": 0.014, "abbe_number": 24, "onset_of_direct_absorption_at_1_per_μm_eV": 4.52, "onset_above_band_gap_eV": 0.19, "onset_of_direct_absorption_at_10_per_μm_eV": 4.71, "direct_absorption_at_589_nm_per_μm": 0, "efficiency_of_an_ideal_solar_cell_0.5_μm_thick_by_direct_absorption_percent": 0.0}, "structure": {"cell": {"a": 8.581, "c": 20.625}, "sites": [["Co", "3a", 0, 0, 0], ["Ti", "6c", 0, 0, 0.1459], ["Ti", "6c", 0, 0, 0.3683], ["P", "18f", 0.0076, 0.292, 0.7462], ["O", "18f", 0.0117, 0.1922, 0.8079], ["O", "18f", 0.0102, 0.1914, 0.6866], ["O", "18f", 0.0219, 0.1965, 0.4187], ["O", "18f", 0.0277, 0.8434, 0.9233]], "relaxed_in": "r²SCAN+U (U = 2.3 eV on Co and 1.4 eV on Ti)", "starting_structure": "a calculated one from the Materials Project"}, "ground_state": {"method": "r²SCAN+U", "program": "dft", "energy_above_hull_meV_per_atom": 0, "magnetic_order": "ferromagnetic", "kind_of_order_is_decided_in_this_method": false}, "notes_on_the_results": {"notes": ["Every transition is moved up by 1.18 eV, which makes the least direct gap 4.33 eV, as in HSE06. That is also its band gap.", "The transition across r²SCAN+U's least direct gap, at Γ, is forbidden or nearly so: its Kane energy 2|p|²/m is under 0.01 eV. The first transition at that point whose mean Kane energy is 1 eV or more lies 0.43 eV higher.", "Some polarisation reaches 1 per μm at 4.51 eV, and at 4.59 eV all of them do, a spread of 0.08 eV. By axis, it is first reached at 4.51 eV across c and 4.59 eV along c.", "Up to 11 eV, the mean ε₂, smoothed, has peaks of 4.8 at 5.5 eV, 1.9 at 8.2 eV, 2.1 at 8.9 eV and 1.7 at 10.1 eV.", "The remaining notes are on the crystal's structure and ground state.", "The magnetic order is undecided, since the lowest states are too close to rank with confidence. The spins lie 8.5 Å or more apart and hardly couple, so they would be paramagnetic at all but the lowest temperatures."]}, "run_times": {"this_property": ["HSE06 single point with band energies (35 atoms, 3×3×3 k-mesh, bands at 7 k-points, spin-polarised): 2.5 min on 32 vCPUs (AMD EPYC).", "r²SCAN+U single point with independent-particle optics, 2 runs (35 atoms, 144 k-points, spin-polarised): 4.8 min (1 k-point for the optics, 78 empty bands) and 1.7 h (123 empty bands) on 16 vCPUs (AMD EPYC).", "Together these used 30 vCPU-hours."]}}